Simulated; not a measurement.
{"formula": "Ca5Pt2", "space_group": "C2/c", "property": "Raman spectrum", "method": {"name": "harmonic modes at Γ, from force constants by perturbation theory in r²SCAN", "program": "The DFT code, with our own scripts for the modes and their symmetries", "known_error": "In our tests on 8 metals, half of 23 measured Raman lines were met within 2.1%, but three were 13 to 15% off."}, "notes": ["The lines' areas aren't calculated.", "The k-points can move a metal's low modes far: in our tests a denser mesh raised one by half in one metal, and made a large imaginary one real in another.", "The values leave out spin–orbit coupling."], "caution": "Some of these results are doubtful; see the notes after them.", "structure": {"cell": {"a": 16.141, "b": 6.672, "c": 7.614, "beta": 97.49}, "sites": [["Ca", "4e", 0, 0.0713, 0.25], ["Ca", "8f", 0.0891, 0.3935, 0.9173], ["Ca", "8f", 0.2169, 0.078, 0.3223], ["Pt", "8f", 0.111, 0.2142, 0.5838]], "relaxed_in": "r²SCAN", "starting_structure": "a calculated one from the Materials Project"}, "values": {"lines_allowed_by_symmetry": 21, "strongest_line_cm-1": null, "strongest_line_percent_of_area": null, "strongest_line_efficiency_1e-9_per_cm_per_sr": null, "total_efficiency_1e-9_per_cm_per_sr": null, "lines": [{"frequency_cm-1": 49, "symmetry": "Bg", "kinetic_energy_and_motion": "Pt 90%"}, {"frequency_cm-1": 60, "symmetry": "Bg", "kinetic_energy_and_motion": "Pt 93%"}, {"frequency_cm-1": 62, "symmetry": "Ag", "kinetic_energy_and_motion": "Pt 94%"}, {"frequency_cm-1": 67, "symmetry": "Ag", "kinetic_energy_and_motion": "Pt 78%, Ca 22%"}, {"frequency_cm-1": 74, "symmetry": "Ag", "kinetic_energy_and_motion": "Pt 95%"}, {"frequency_cm-1": 80, "symmetry": "Bg", "kinetic_energy_and_motion": "Pt 81%, Ca 19%"}, {"frequency_cm-1": 89, "symmetry": "Ag", "kinetic_energy_and_motion": "Ca 81%, Pt 19%"}, {"frequency_cm-1": 101, "symmetry": "Bg", "kinetic_energy_and_motion": "Ca 79%, Pt 21%"}, {"frequency_cm-1": 118, "symmetry": "Ag", "kinetic_energy_and_motion": "Ca 97%"}, {"frequency_cm-1": 123, "symmetry": "Bg", "kinetic_energy_and_motion": "Ca 90%"}, {"frequency_cm-1": 129, "symmetry": "Bg", "kinetic_energy_and_motion": "Ca 99%"}, {"frequency_cm-1": 148, "symmetry": "Ag", "kinetic_energy_and_motion": "Ca 99%"}, {"frequency_cm-1": 157, "symmetry": "Ag", "kinetic_energy_and_motion": "Ca 97%"}, {"frequency_cm-1": 159, "symmetry": "Bg", "kinetic_energy_and_motion": "Ca 99%"}, {"frequency_cm-1": 169, "symmetry": "Ag", "kinetic_energy_and_motion": "Ca 99%"}, {"frequency_cm-1": 177, "symmetry": "Bg", "kinetic_energy_and_motion": "Ca 99%"}, {"frequency_cm-1": 183, "symmetry": "Ag", "kinetic_energy_and_motion": "Ca 97%"}, {"frequency_cm-1": 192, "symmetry": "Bg", "kinetic_energy_and_motion": "Ca 99%"}, {"frequency_cm-1": 199, "symmetry": "Bg", "kinetic_energy_and_motion": "Ca 98%"}, {"frequency_cm-1": 210, "symmetry": "Ag", "kinetic_energy_and_motion": "Ca 97%"}, {"frequency_cm-1": 229, "symmetry": "Bg", "kinetic_energy_and_motion": "Ca 99%"}], "optical_modes_by_where_symmetry_allows_them": {"Raman": "10Ag + 11Bg", "infrared": "9Au + 9Bu"}}, "ground_state": {"method": "r²SCAN", "program": "dft", "energy_above_hull_meV_per_atom": 0, "magnetic_order": "none"}, "notes_on_the_results": {"notes": ["In r²SCAN the crystal has no gap, so any laser would be in resonance.", "A separate calculation of its harmonic spectrum, by frozen waves, found no imaginary mode at its own wavevectors."]}, "run_times": {"this_property": ["r²SCAN DFPT Γ-point phonons with their ground state (14 atoms, 240 k-points): 75 min on 16 vCPUs (Intel Xeon)."]}}